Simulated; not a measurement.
{"formula": "SrMg2AuSi", "space_group": "I4mm", "property": "Bader charges", "method": {"name": "r²SCAN, with Bader's analysis of the density", "program": "our DFT code", "known_error": "In our tests on over 100 crystals, our DFT code's and VASP's mean charges of an element differed by 0.01 e in the median, and by about 0.3 e at most, in perchlorates, where our DFT code's match a calculation with all the electrons."}, "notes": ["A Bader charge is not an oxidation state: in a salt it's usually smaller, and in an alloy it also counts how the atoms share the space.", "Our own script averages the atoms' charges, and gives any maximum of the density on a bond between two like atoms of a non-metal or metalloid to those atoms.", "Electrons between the atoms, as in an electride, count as an atom's unless the density has a maximum there.", "The values leave out spin–orbit coupling."], "values": {"mean_charges_e": {"Sr": 1.39, "Mg": 1.48, "Au": -2.28, "Si": -2.07}, "mean_basin_volumes_Å3": {"Sr": 19.9, "Mg": 7.5, "Au": 41.7, "Si": 38.2}}, "structure": {"cell": {"a": 4.446, "c": 11.611}, "sites": [["Sr", "2a", 0, 0, 0], ["Mg", "4b", 0, 0.5, 0.2401], ["Au", "2a", 0, 0, 0.385], ["Si", "2a", 0, 0, 0.6012]], "relaxed_in": "r²SCAN", "starting_structure": "a calculated one from the Open Quantum Materials Database"}, "ground_state": {"method": "r²SCAN", "program": "our DFT code", "energy_above_hull_meV_per_atom": 7, "magnetic_order": "none"}, "run_times": {"this_property": ["Our DFT code, r²SCAN single point with Bader charges (5 atoms, 864 k-points): 15 s on 4 vCPUs (AMD EPYC)."]}}